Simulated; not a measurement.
{"formula": "Al5As3S3", "space_group": "Pmm2", "property": "lattice thermal conductivity", "of": {"temperature_K": 600}, "method": {"name": "the phonons' Boltzmann equation with three-phonon, four-phonon and isotope scattering, and wave-like tunnelling between branches, on forces from r²SCAN", "program": "The DFT code, phono3py 4.13 and FourPhonon 1.3, with our own scripts for the force constants", "known_error": "In our test of r²SCAN near 300 K on 44 crystals that are bonded in three dimensions, it lay typically 13% above single crystals' measured values and 50% above polycrystals', and one in ten was off by a factor of 2."}, "notes": ["The crystal is taken as perfectly ordered, and any mixing of its elements on one kind of site, as in a solid solution, would usually lower the conductivity, and greatly if their masses differ widely.", "The conductivity is a mean over directions, for the perfect lattice as it is at 0 K, whether or not that survives to this temperature.", "The force constants were fitted to the forces in 128 randomly displaced supercells, with Born charges found by perturbation theory with r²SCAN.", "The strongest bonds set the cubic forces' share, which says little of a loosely held atom.", "The carriers' medians are weighted by the heat that each mode carries, and that of the free path needn't be the product of the other two. These medians follow whichever modes still carry the heat, so more scattering can raise them.", "The carriers' speed along a direction is only its part that way, and the figures that name no direction are of the mean.", "Branches are counted from the lowest at each wavevector.", "The phonons' mesh has 825 wavevectors, and a listed mode's share of the heat is that of all its equivalent wavevectors together. The modes nearest Γ also stand for the longer waves that the mesh misses, so their shares, and those of the lowest frequencies, depend on the mesh. The four-phonon rates are sampled at random, so the lifetime and share of a mode that is scattered mostly that way can be far off.", "Tunnelling between branches is in the conductivity, and is left out of the shares of the heat and of the medians.", "The grains' walls are taken to scatter every phonon. The values by axis within one grain include tunnelling.", "An element's sites are numbered in the order in which the structure lists them.", "Wavevectors q are in the reciprocal axes of the conventional cell.", "The remaining notes are on the crystal's structure and ground state.", "The gap in r²SCAN is typically 20 to 30% too narrow, by our tests."], "structure": {"cell": {"a": 3.878, "b": 11.617, "c": 5.583}, "sites": [["Al", "1a", 0, 0, 0], ["Al", "2g", 0, 0.3462, 0.0311], ["Al", "2h", 0.5, 0.1755, 0.5045], ["As", "1c", 0.5, 0, 0.2621], ["As", "2g", 0, 0.178, 0.7641], ["S", "1b", 0, 0.5, 0.8066], ["S", "2h", 0.5, 0.3367, 0.2687]], "relaxed_in": "r²SCAN", "starting_structure": "a calculated one, made by putting other elements into a structure from the Materials Project or the Crystallography Open Database and relaxing it with the learned potential PET-OMat"}, "values": {"conductivity_W_per_m_K": 9.4, "conductivity_by_axis_W_per_m_K": {"a": 14, "b": 5.5, "c": 8.4}, "isotopically_pure_conductivity_W_per_m_K": 9.4, "conductivity_in_100_nm_grains_W_per_m_K": 5.1, "conductivity_by_axis_within_one_100_nm_grain_W_per_m_K": {"a": 8.3, "b": 2.8, "c": 4.2}, "frequency_below_which_heat_is_carried_in_100_nm_grains_cm-1": {"50%": 78, "90%": 148}, "percent_of_heat_by_the_lowest_three_branches_in_100_nm_grains": 58, "lattice_thermal_diffusivity_mm2_per_s": 5.4, "isochoric_heat_capacity_MJ_per_m3_K": 1.74, "heat_carriers": {"median_free_path_nm": 90, "median_speed_km_per_s": 2.9, "median_lifetime_ps": 29, "percent_of_heat_capacity_that_carries_half_the_heat": 1.0}, "heat_carriers_along_the_best_direction": {"median_speed_km_per_s": 2.5, "median_lifetime_ps": 21, "percent_of_heat_capacity_that_carries_half_the_heat": 0.9}, "heat_carriers_along_the_worst_direction": {"median_speed_km_per_s": 1.7, "median_lifetime_ps": 39, "percent_of_heat_capacity_that_carries_half_the_heat": 0.3}, "frequency_below_which_heat_is_carried_cm-1": {"50%": 55, "90%": 121}, "percent_of_heat_by_frequency_cm-1": {"0 to 40": 28, "40 to 60": 26, "60 to 80": 17, "80 to 100": 12, "100 to 120": 7, "120 to 140": 4, "140 to 160": 3, "over 160": 4}, "percent_of_heat_by_branch": {"1": 27, "2": 25, "3": 21, "4": 6, "5": 4, "6": 3, "7 to 33": 14}, "modes_that_carry_the_most_heat": [{"branch": 3, "at": "q = (1/15, 1/5, 1/11)", "equivalent_wavevectors": 8, "frequency_cm-1": 51, "speed_km_per_s": 5.1, "lifetime_ps": 36, "percent_of_heat": 2.3}, {"branch": 3, "at": "q = (1/15, 0, 1/11)", "equivalent_wavevectors": 4, "frequency_cm-1": 48, "speed_km_per_s": 5.9, "lifetime_ps": 48, "percent_of_heat": 2.3}, {"branch": 3, "at": "q = (0, 1/5, 0)", "equivalent_wavevectors": 2, "frequency_cm-1": 33, "speed_km_per_s": 5.5, "lifetime_ps": 78, "percent_of_heat": 1.9}, {"branch": 1, "at": "q = (1/15, 1/5, 0)", "equivalent_wavevectors": 4, "frequency_cm-1": 25, "speed_km_per_s": 3.3, "lifetime_ps": 120, "percent_of_heat": 1.9}, {"branch": 3, "at": "q = (0, 0, 1/11)", "equivalent_wavevectors": 2, "frequency_cm-1": 27, "speed_km_per_s": 5.0, "lifetime_ps": 99, "percent_of_heat": 1.9}, {"branch": 3, "at": "q = (1/15, 0, 0)", "equivalent_wavevectors": 2, "frequency_cm-1": 36, "speed_km_per_s": 6.0, "lifetime_ps": 62, "percent_of_heat": 1.8}, {"branch": 3, "at": "q = (1/15, 1/5, 0)", "equivalent_wavevectors": 4, "frequency_cm-1": 41, "speed_km_per_s": 5.0, "lifetime_ps": 48, "percent_of_heat": 1.6}, {"branch": 1, "at": "q = (1/15, 1/5, 1/11)", "equivalent_wavevectors": 8, "frequency_cm-1": 26, "speed_km_per_s": 2.8, "lifetime_ps": 84, "percent_of_heat": 1.6}], "heat_capacity_weighted_anharmonic_linewidth_percent_of_frequency": 1.5, "cubic_forces_at_classical_thermal_displacements_percent_of_harmonic": 23, "four_phonon_percent_of_heat_carrying_phonons_scattering": 19, "tunnelling_percent_of_conductivity": 1}, "ground_state": {"method": "r²SCAN", "program": "dft", "energy_above_hull_meV_per_atom": 25, "magnetic_order": "none"}, "notes_on_the_results": {"notes": ["The conductivity would be 28% higher without four-phonon scattering, and unchanged in the relaxation-time approximation.", "Our own correction for the longest sound waves, which phono3py's mesh samples poorly, gives 11% of the conductivity.", "By the fitted force constants, the lowest optical mode at Γ is 64 cm⁻¹, moving the atoms mostly along a, with 48% of its kinetic energy on As (48% on As2), 32% on Al (16% on Al3 and 16% on Al2) and 20% on S (20% on S2); and the lowest mode of the waves that double the cell, at q = (0, 1/2, 0), is 24 cm⁻¹, moving the atoms mostly along a, with 60% of its kinetic energy on As (38% on As2 and 22% on As1), 29% on Al (13% on Al3) and 11% on S (11% on S2). Under 40 cm⁻¹ the fit can be off by tens of cm⁻¹, and can hide a weak instability. A mode can be low because its atoms are heavy, so these shares needn't show which atom is held most loosely.", "A separate calculation of its harmonic spectrum, by frozen waves, found no imaginary mode at its own wavevectors."]}, "run_times": {"this_property": ["Drawing of randomly displaced supercells: 1 s on 4 vCPUs (Intel Xeon).", "r²SCAN single point, 125 runs: from 11 s (33 atoms, 12 k-points) to 3.1 min (55 atoms, 12 k-points) on 4 vCPUs, summing to 67 min.", "r²SCAN single point, 7 runs: from 5 s (44 atoms, 10 k-points) to 16 s (55 atoms, 12 k-points) on 16 vCPUs, summing to 64 s.", "r²SCAN DFPT permittivity and Born charges with their ground state (11 atoms, 64 k-points, further k-points of its own for the field's response): 61 s on 4 vCPUs (AMD EPYC 9R45).", "phono3py and FourPhonon, phonon Boltzmann transport with three-phonon scattering and randomly sampled four-phonon processes, after a fit of force constants to given forces (11 atoms, 825 three-phonon q-points): 2.5 min on 16 vCPUs (AMD EPYC).", "Together these used 5.5 vCPU-hours."]}}